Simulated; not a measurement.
{"film": "amorphous Ga–Zn oxide (Ga:Zn = 5:1)", "defect": "one H in an oxygen vacancy", "method": "Plane-wave PAW DFT in VASP 6.6.1, with the potentials In_d, Ga_d_GW, Zn, O and H, at 450 eV, in a periodic amorphous cell of about 72 metal atoms, made self-consistent at the one k-point (¼, ¼, ¼). Each run begins with a rough one in PBEsol, which in a charged cell gives a BRMIX warning, as it starts from neutral atoms. Every run is a single point at a structure that r²SCAN relaxed in our DFT code, in a cell that a learned potential had quenched. A defect's structure is a minimum from a search about one site. It needn't be the lowest there, nor its charge the stable one. The cell has one defect for about 100 O, and a uniform background cancels any charge. Its O are matched to the perfect film's by the least movement, which also names any vacant site, and a distance from the defect is from the nearest of that site and its H. r²SCAN and LAK are meta-GGAs, and HSE06 is a screened hybrid. A quadrupole coupling, as NMR sees it, is C_Q = eQV_zz/h, where V_zz is the largest principal value in size of the electric field gradient at the nucleus, with the atoms at rest and no spin. η is that tensor's asymmetry, from 0 to 1, and near 1 the sign of C_Q means little. Q is 2.85783 for ²H, −25.58 for ¹⁷O, 772 for ¹¹⁵In, 107 for ⁷¹Ga and 122 for ⁶⁷Zn, in mb (Pyykkö, Mol. Phys. 116, 1328, 2018), the last good to 8%. The cores are frozen, so their polarisation is left out. The atoms described are any H, any hydroxyl's O, the nearest metal to any H on metal and, where electrons are trapped, the nearby metal or pair of metals whose spheres gain most s electrons in r²SCAN. Beside an H, those must also match the metals that hold the electrons in our DFT code. If that leaves no O or no metal, the most changed one is added, which is that within 4 Å whose 1s level the defect moves most, up or down. In, Ga and Zn count as bonded to O within 2.65, 2.35 and 2.5 Å, and to H within 2.45, 2.2 and 2.25, and H to O within 1.3.", "film's_making": "The film is modelled by 8 cubic, periodic and stoichiometric cells of 174 atoms, with no surface and no hydrogen of their own. A learned potential cooled each from a melt, at 10 K/ps from 1,900 to 700 K, at no pressure. r²SCAN relaxed the cells to zero pressure, though a cube keeps a shear stress of about 1 GPa, and aged them: it put a vacancy (neutral, and +2) or a proton at each O, or a hydride beside each metal atom, relaxed, undid that and relaxed again, and kept any form that was over 0.04 eV lower with no O–O or metal–metal bond. A wider search can still find lower ones. A sputtered or ALD film isn't made so, and its structure may differ.", "known_errors": "Against PySCF's r²SCAN with all electrons in 11 small molecules, the gradients at In, Ga and Zn were on average 10 to 12% too small with the usual potentials, and 2 to 4% with semicore ones, which free the next s and p shells. With either they were about 4% too small at O, and 3% too large at H. In four cells of amorphous InGaZnO₄, semicore potentials raised In's by 10%, Ga's by 9% and Zn's by 4%. No value here is corrected for that. In five defects' cells with the usual potentials, a cutoff of 600 eV or four k-points moved an element's in r²SCAN by under 1% on average. No larger cell was tried, and no second code has repeated a film.", "lab_check": "Against seven measured couplings of Zn, Ga and O in crystalline oxides and hydroxides, r²SCAN's median miss was 20%, which misses our bar of 15%, LAK's 20% and HSE06's 18%. r²SCAN's were 20 to 26% too small at three Ga, 43% at the one Zn, and up to 17% too large at three O. With semicore potentials, which we tried afterwards, its median miss was 18%. We found none at In or H, or in a film.", "series": "Quadrupole couplings: single H atoms in oxygen vacancies in amorphous Ga–Zn oxide (Ga:Zn = 5:1)", "cell": {"name": "cell 2, site 108", "atoms_with_no_defect": "Ga60 Zn12 O102", "side_Å": 12.89, "film's_density_g/cm³": 5.2}, "charge": "−1", "hydrogen_is": "H on metal", "metals_about_the_vacant_site_in_the_perfect_film": "Ga3", "atoms_within_4_Å_of_the_defect_or_described_below,_by_their_numbers_in_this_cell,_xyz_in_Å": "the vacant site: 0.27 1.01 -0.48; H 173: 0.00 0.00 0.00; Ga 47: -1.09 1.67 -0.79; Ga 20: 0.80 0.43 1.30; Ga 8: 1.25 2.20 -1.21; O 157: 2.30 1.22 0.16; O 117: -0.83 -0.37 2.29; O 88: -2.04 1.78 0.87; O 107: 0.68 -2.75 0.58; O 125: -2.32 0.53 -1.73; O 123: 1.64 -1.00 2.19; Ga 15: -0.37 -2.13 2.02; O 119: 1.07 2.07 2.23; O 153: 1.96 1.88 -2.87; O 104: 1.52 -1.02 -2.55; O 85: 2.05 3.71 -0.43; Ga 51: 2.46 2.86 1.18; Ga 35: -2.43 0.53 2.20; O 74: -2.34 3.05 -1.30; Ga 27: 1.36 0.33 -3.69; Ga 38: 2.45 -2.38 1.04; O 137: -0.42 0.71 -4.09; Ga 41: -1.77 -0.25 -3.29; O 133: 3.50 -1.35 -0.11; O 124: -2.10 -2.95 1.49; Ga 42: 3.13 -1.48 -1.89", "about_this_form": ["Its H is bonded as at charge +1, and metals nearby trap the two further electrons. Except in Ga-rich films with no In, such forms nearly always lie over their site's form at +1 in HSE06, even with the Fermi level at the conduction edge."], "nuclei": [{"nucleus": "²H of atom 173", "is": "an H on metal", "neighbours_(and_how_many_O_each_metal_has)": "Ga at 1.59 Å (4 O), Ga at 2.15 Å (3 O); nearest O at 2.46 and 2.61 Å", "C_Q_MHz": {"r²SCAN": 0.066, "LAK": 0.069, "HSE06": 0.067}, "η": {"r²SCAN": 0.13, "LAK": 0.13, "HSE06": 0.15}}, {"nucleus": "¹⁷O of atom 117", "is": "the most changed O within 4 Å", "neighbours_(and_how_many_O_each_metal_has)": "Ga at 1.84 Å (5 O), Ga at 1.84 Å (4 O), Ga at 2.07 Å (4 O)", "from_the_defect_Å": 2.46, "in_the_perfect_film": "Ga at 1.84 Å (4 O), Ga at 1.87 Å (4 O), Ga at 2.02 Å (5 O)", "moved_from_there_Å": 0.48, "in_the_perfect_film_in_r²SCAN": {"C_Q_MHz": 5.67, "η": 0.14}, "C_Q_MHz": {"r²SCAN": 5.3, "LAK": 4.96, "HSE06": 5.48}, "η": {"r²SCAN": 0.76, "LAK": 0.76, "HSE06": 0.77}}, {"nucleus": "⁷¹Ga of atom 20", "is": "the nearest metal to an H on metal", "neighbours": "O at 1.88, 1.91, 2.04 and 2.07 Å; H at 1.59 Å; nearest metal Ga at 2.90 Å", "from_the_defect_Å": 1.58, "in_the_perfect_film": "O at 1.86, 1.89, 1.91, 2.02 and 2.08 Å; nearest metal Ga at 2.90 Å", "moved_from_there_Å": 0.17, "in_the_perfect_film_in_r²SCAN": {"C_Q_MHz": -17.2, "η": 0.75}, "C_Q_MHz": {"r²SCAN": -23.4, "LAK": -23.3, "HSE06": -23.9}, "η": {"r²SCAN": 0.69, "LAK": 0.69, "HSE06": 0.7}}, {"nucleus": "⁷¹Ga of atom 47", "is": "a metal with a share of the trapped electrons", "neighbours": "O at 1.92, 1.92 and 1.93 Å; H at 2.15 Å; nearest metal Ga at 2.44 Å", "from_the_defect_Å": 1.54, "in_the_perfect_film": "O at 1.79, 1.82, 1.83 and 1.83 Å; nearest metal Ga at 2.77 Å", "moved_from_there_Å": 0.44, "s_electrons_gained_in_r²SCAN": 0.09, "in_the_perfect_film_in_r²SCAN": {"C_Q_MHz": 14.2, "η": 0.95}, "C_Q_MHz": {"r²SCAN": -30.4, "LAK": -31.8, "HSE06": -31.7}, "η": {"r²SCAN": 0.08, "LAK": 0.08, "HSE06": 0.09}}, {"nucleus": "⁷¹Ga of atom 8", "is": "a metal with a share of the trapped electrons", "neighbours": "O at 1.83, 1.88 and 1.98 Å; nearest metal Ga at 2.44 Å", "from_the_defect_Å": 1.7, "in_the_perfect_film": "O at 1.77, 1.84, 1.86 and 1.88 Å; nearest metal Ga at 2.70 Å", "moved_from_there_Å": 0.57, "s_electrons_gained_in_r²SCAN": 0.08, "in_the_perfect_film_in_r²SCAN": {"C_Q_MHz": -24.7, "η": 0.97}, "C_Q_MHz": {"r²SCAN": 27.2, "LAK": 27.9, "HSE06": 28.1}, "η": {"r²SCAN": 0.58, "LAK": 0.64, "HSE06": 0.59}}], "other_atoms_within_4_Å": {"columns": "the atom (and its neighbours), its distance from the defect in Å, C_Q in MHz in the perfect film in r²SCAN, the same here in r²SCAN, LAK and HSE06, and η here in r²SCAN", "rows": ["O 157 (Ga3Zn) 2.14 -1.34 -2.35 -2.16 -2.37 0.25", "O 88 (Ga3) 2.78 4.39 4.93 4.56 5.15 0.47", "O 107 (Ga3) 2.89 4.59 4.83 4.53 5.01 0.47", "O 125 (Ga3) 2.91 4.41 5.05 4.75 5.19 0.56", "O 123 (Ga4, was Ga3) 2.91 4.11 3.24 3.09 3.37 0.56", "Ga 15 (5 O, was 4 O) 2.96 -20.9 -21.1 -21.2 -21.8 0.96", "O 119 (Ga3) 3.01 5.24 5.51 5.20 5.71 0.48", "O 153 (Ga2Zn) 3.06 5.12 5.18 4.76 5.39 0.32", "O 104 (Ga2) 3.14 -5.08 -5.08 -4.74 -5.29 0.91", "O 85 (Ga2Zn) 3.23 4.12 3.40 3.17 3.59 0.60", "Ga 51 (4 O) 3.31 24.4 23.3 23.6 24.2 0.56", "Ga 35 (4 O) 3.32 20.5 23.8 23.8 24.4 0.36", "O 74 (Ga4, was Ga3) 3.41 4.88 -1.70 -1.60 -1.80 0.51", "Ga 27 (4 O) 3.47 -20.5 -18.5 -18.5 -19.4 0.32", "Ga 38 (5 O) 3.57 -24.2 -22.2 -22.4 -23.1 0.17", "O 137 (Ga2Zn) 3.69 5.61 5.97 5.60 6.13 0.25", "Ga 41 (4 O) 3.70 30.4 27.9 28.0 28.8 0.50", "O 133 (Ga2Zn) 3.76 5.04 5.13 4.83 5.27 0.20", "O 124 (Ga3) 3.92 6.31 6.39 6.06 6.54 0.39", "Ga 42 (4 O) 3.94 -14.8 -17.4 -17.3 -18.3 0.62"]}, "run_times": ["r²SCAN ground state, with core levels and field gradients, in VASP, 2 runs (174 atoms): 493 to 677 s each on 16 vCPUs (AMD EPYC, Intel Xeon).", "LAK ground state, with core levels and field gradients, in VASP (174 atoms): 821 s on 16 vCPUs (AMD EPYC).", "HSE06 ground state, with core levels and field gradients, in VASP (174 atoms): 3,268 s on 16 vCPUs (Intel Xeon)."]}